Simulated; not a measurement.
{"formula": "Rb8Sb2Se", "space_group": "Immm", "property": "band gap", "method": {"name": "HSE06, without phonons or spin–orbit coupling, but for the values that name the coupling", "program": "dft", "known_error": "In our tests on 27 semiconductors to which it gave under 1 eV, HSE06 missed the measured gap by 0.2 eV on average."}, "notes": ["HSE06's band edges were sought on its k-mesh, at points where the ground state's bands lie at or near their edges, and where its own levels pointed to a narrower gap. So a place that symmetry doesn't fix is usually taken from those bands, and is only rough.", "The change that spin–orbit coupling makes to the gap is from HSE06 made self-consistent with it.", "In our tests on 16 gaps under 4 eV, HSE06 with the coupling was 0.2 eV narrower than measured on average, and it can be 1 eV narrower in an ionic crystal.", "Coordinates of k are in the reciprocal axes of the conventional cell."], "values": {"band_gap_eV": 0.94, "gap_type": "indirect", "valence_top_at": "near k = (0.33, 0, 1)", "conduction_bottom_at": "Γ", "least_direct_gap_eV": 1.05, "least_direct_gap_at": "Γ", "band_gap_with_spin_orbit_eV": 0.87, "least_direct_gap_with_spin_orbit_eV": 0.96}, "structure": {"cell": {"a": 6.119, "b": 8.286, "c": 18.521}, "sites": [["Rb", "4g", 0, 0.2593, 0], ["Rb", "4i", 0, 0, 0.195], ["Rb", "8l", 0, 0.2448, 0.3562], ["Sb", "4j", 0.5, 0, 0.3228], ["Se", "2b", 0, 0.5, 0.5]], "relaxed_in": "r²SCAN+rVV10", "starting_structure": "a calculated one from the Alexandria database"}, "ground_state": {"method": "r²SCAN+rVV10", "program": "dft", "energy_above_hull_meV_per_atom": 12, "band_gap_eV": 0.72, "band_gap_with_spin_orbit_eV": 0.66, "magnetic_order": "none"}, "run_times": {"this_property": ["HSE06 single point with band energies (11 atoms, 48 k-points, bands at 2 k-points): 31 s on 32 vCPUs (Intel Xeon).", "HSE06 single point (11 atoms, 9 k-points): 7 s on 16 vCPUs (AMD EPYC).", "HSE06+SOC single point (11 atoms, 9 k-points): 27 s on 16 vCPUs (AMD EPYC).", "Together these used 26 vCPU-minutes."]}}